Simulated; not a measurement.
{"formula": "Rb2MnF4", "space_group": "I4/mmm", "property": "lattice thermal conductivity", "of": {"temperature_K": 600}, "method": {"name": "the phonons' Boltzmann equation with three-phonon, four-phonon and isotope scattering but none by spins, and wave-like tunnelling between branches, on forces from r²SCAN+U", "program": "The DFT code, phono3py 4.13 and FourPhonon 1.3, with our own scripts for the force constants", "known_error": "In our tests near 300 K, some in PBEsol, crystals that were too anharmonic for this method or had imaginary modes came out at 0.3 to 4 times the measured value."}, "notes": ["The crystal is taken as perfectly ordered, and any mixing of its elements on one kind of site, as in a solid solution, would usually lower the conductivity, and greatly if their masses differ widely.", "An element's sites are numbered in the order in which the structure lists them.", "Wavevectors q are in the reciprocal axes of the conventional cell.", "The remaining notes are on the crystal's structure and ground state.", "In our tests on five chlorides and bromides, the gap in r²SCAN with a U was up to 1.5 eV too narrow. We have tested no fluoride, whose gap may be several eV too narrow.", "r²SCAN+U can choose the wrong magnetic order, or give one to a crystal that really has none."], "caution": "Some of these results are doubtful; see the notes after them.", "values": {"conductivity_W_per_m_K": null}, "structure": {"cell": {"a": 4.235, "c": 13.855}, "sites": [["Rb", "4e", 0, 0, 0.3534], ["Mn", "2a", 0, 0, 0], ["F", "4c", 0, 0.5, 0], ["F", "4e", 0, 0, 0.1526]], "relaxed_in": "r²SCAN+U (U = 1.7 eV on Mn)", "starting_structure": "a calculated one from the Materials Project"}, "ground_state": {"method": "r²SCAN+U", "program": "dft", "energy_above_hull_meV_per_atom": 0, "magnetic_order": "antiferromagnetic"}, "notes_on_the_results": {"notes": ["The conductivity isn't settled, since in displacements as large as thermal motion's at 600 K the cubic forces are 38.4% of the harmonic ones, and we trust force constants of the lattice at rest only up to 30%. The fitted force constants give no imaginary phonon.", "Its phonons' widths are on average 20.9% of their frequencies, counting none as over 100%, where we trust this perturbation theory only up to 8%. Without four-phonon scattering, whose calculated rates are unsure once they are so high, the mean width would be 11.5%. The solution itself came to 0.89 W/(m K), as a mean over directions. That and the figures below may be far off, and count as no values. In our tests, crystals that were too anharmonic mostly came out at 0.4 to 0.9 times their measured conductivities, but CuI at 4 times. The force constants were fitted to the forces in 50 randomly displaced supercells, with Born charges found by perturbation theory with PBEsol+U, on the crystal as relaxed in that, with a U of 3.9 eV on Mn.", "By direction, the solution came to 0.96 W/(m K) in the plane of a and b, and 0.75 along c.", "The forces are those of the antiferromagnetic state that was calculated, at 0 K. Its spins then have less symmetry than the crystal, so the fit averages the force constants over their domains, and misses the harmonic forces by 0.6%. Heat that the spins carry is left out, and so is their scattering of phonons. That scattering would lower the lattice's part, above all where the spins are disordered. In our test at 300 K, MnF₂, MnO and MnTe, and NiO and Fe₂O₃ with a U, came out at 0.7 to 1.4 times their measured conductivities, but Cr₂O₃ at 3.4 times.", "The heat capacity is 2.29 MJ/(m³ K). In displacements as large as classical thermal motion's, the cubic forces are 38% of the harmonic ones. The strongest bonds set that figure, which says little of a loosely held atom. Over all the modes, most of which carry little heat, the phonons' widths are on average 20.9% of their frequencies, and would be 11.5% without four-phonon scattering. Four-phonon collisions make 27% of the scattering of those that carry the heat.", "Half of the heat is carried by phonons below 45 cm⁻¹, and nine tenths below 258, in a spectrum that reaches 471. Half is carried by free paths of over 3.4 nm, in modes that hold 1.1% of the heat capacity. Half is carried by phonons that are faster than 2.2 km/s, and half by those that live longer than 1.6 ps. These medians follow whichever modes still carry the heat, so more scattering can raise them.", "By frequency, in steps of 50 cm⁻¹ from zero, the shares of the heat are 54, 16, 5, 5, 9, 4 and 3%, with 4% above 350. By branch, counted from the lowest at each wavevector, the first 6 carry 25, 20, 20, 1, 3 and 1%, and the other 15 together 30%.", "These are the 8 modes with the largest shares of the heat on this mesh of 1,690 wavevectors, each with its number of equivalent wavevectors, its frequency, speed and lifetime, and their joint share: branch 3 at q = (1/13, 0, 1/5), ×8, 31 cm⁻¹, 3.9 km/s, 8.2 ps, 5.4%; branch 3 at q = (1/13, 0, 0), ×4, 27 cm⁻¹, 4.2 km/s, 8.2 ps, 4.0%; branch 1 at q = (1/13, 0, 0), ×4, 11 cm⁻¹, 1.9 km/s, 40 ps, 3.9%; branch 1 at q = (0, 0, 1/5), ×2, 9 cm⁻¹, 1.7 km/s, 81 ps, 2.4%; branch 2 at q = (0, 0, 1/5), ×2, 9 cm⁻¹, 1.7 km/s, 81 ps, 2.4%; branch 2 at q = (1/13, 1/13, 1/5), ×8, 24 cm⁻¹, 2.4 km/s, 7.5 ps, 1.7%; branch 1 at q = (1/13, 0, 1/5), ×8, 16 cm⁻¹, 2.1 km/s, 8.3 ps, 1.6%; branch 2 at q = (1/13, 0, 1/5), ×8, 19 cm⁻¹, 2.5 km/s, 5.7 ps, 1.6%. The modes nearest Γ also stand for the longer waves that the mesh misses, so their shares, and those of the lowest frequencies, depend on the mesh. The four-phonon rates are sampled at random, so the lifetime and share of a mode that is scattered mostly that way can be far off.", "It would be 29% higher without four-phonon scattering, the same with one isotope of each element, and the same by relaxation times, which treat every collision as resisting the flow. Tunnelling between modes gives 34% of it, or 0.30 W/(m K), which is left out of the shares of the heat above. Our own correction for the longest sound waves, which phono3py's mesh samples poorly, gives 7% of the conductivity. In grains of 100 nm, whose walls scatter every phonon, it is 0.81 W/(m K), or 91% as much. That includes 0.30 W/(m K) of tunnelling, which was calculated again with the walls' scattering added to the modes' widths. Of the heat in those grains, tunnelling aside, half is carried below 52 cm⁻¹ and nine tenths below 271, and the lowest three branches carry 60%. With tunnelling, the conductivity within such a grain is 0.89 W/(m K) along a, 0.89 along b and 0.66 along c. Tunnelling isn't calculated again for the mean values without four-phonon scattering and with one isotope of each element, but is held at 0.30 W/(m K).", "By the fitted force constants, the lowest optical mode at Γ is 72 cm⁻¹, moving the atoms mostly perpendicular to c, with 99% of its kinetic energy on Rb; and the lowest mode of the waves that double the cell, at the zone-boundary point q = (0, 0, 1), is 31 cm⁻¹, moving the atoms mostly perpendicular to c, with 54% of its kinetic energy on Rb, 25% on F (15% on F1 and 11% on F2) and 20% on Mn. Under 40 cm⁻¹ the fit can be off by tens of cm⁻¹, and can hide a weak instability. A mode can be low because its atoms are heavy, so these shares needn't show which atom is held most loosely.", "At 600 K its phonons are strongly damped. Heat then also shifts their frequencies, which is left out, and can change the value by a third or more.", "A separate calculation of its harmonic spectrum, by frozen waves, found no imaginary mode at its own wavevectors."]}, "run_times": {"this_property": ["Drawing of randomly displaced supercells: 1 s on 4 vCPUs (Intel Xeon).", "r²SCAN+U single point, 54 runs (spin-polarised): from 9 s (56 atoms, 4 k-points) to 65 s (70 atoms, 9 k-points) on 16 vCPUs, summing to 22 min.", "PBEsol+U single point, 2 runs (14 atoms, spin-polarised): 7 s (36 k-points) and 25 s (160 k-points) on 4 vCPUs (Intel Xeon).", "PBEsol+U relaxation (14 atoms, 36 k-points, spin-polarised, 5 steps): 16 s on 4 vCPUs (Intel Xeon).", "PBEsol+U single point with band energies, 2 runs (14 atoms, 160 k-points, spin-polarised): 10 s (bands at 38 k-points) and 18 s (bands at 63 k-points) on 16 vCPUs (Intel Xeon).", "PBEsol+U DFPT permittivity and Born charges with their ground state (14 atoms, 36 k-points, further k-points of its own for the field's response, spin-polarised): 36 s on 16 vCPUs (Intel Xeon).", "phono3py and FourPhonon, phonon Boltzmann transport with three-phonon scattering and randomly sampled four-phonon processes, after a fit of force constants to given forces (7 atoms, 1,690 three-phonon q-points): 5.1 min on 16 vCPUs (AMD EPYC).", "Together these used 7.5 vCPU-hours."]}}